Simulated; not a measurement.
{"formula": "Ba2TiO4", "space_group": "P2_1/c", "property": "relaxed structure and ground state", "method": {"name": "LAK", "program": "VASP 6.6.1", "in_general": "The crystal is relaxed with density functional theory in VASP, a plane-wave PAW code, using LAK, a meta-GGA functional, with spin. DFT starts from a learned potential's guess (PET-MAD or PET-OMat) where that lies near the starting structure, and from the starting structure too where the guess goes far. A few collinear magnetic orders are tried wherever a moment survives, and the relaxation keeps the starting symmetry unless such an order lowers it. All this is at 0 K, for perfectly ordered crystals, without zero-point energy, spin–orbit coupling, a Hubbard U or long-range dispersion forces. VASP gives the energies, forces and stresses, and our own optimiser moves the atoms and the cell, with the stress corrected for the finite cutoff."}, "structure": {"cell": {"a": 6.224, "b": 7.745, "c": 11.983, "beta": 117.54}, "sites": [["Ba", "4e", 0.0233, -0.0021, 0.2991], ["Ba", "4e", 0.3072, 0.1609, 0.0744], ["Ti", "4e", 0.3438, 0.7197, 0.083], ["O", "4e", 0.144, 0.676, 0.6372], ["O", "4e", 0.2625, 0.6808, 0.4292], ["O", "4e", 0.2769, 0.0079, 0.5642], ["O", "4e", 0.3346, 0.243, 0.8103]], "relaxed_in": "LAK", "starting_structure": "a measured one from the Crystallography Open Database", "before_relaxation": {"space_group": "P2_1/c", "cell": {"a": 6.096, "b": 7.681, "c": 11.902, "beta": 117.77}, "sites": [["Ba", "4e", 0.0285, 0.0002, 0.3006], ["Ba", "4e", 0.31, 0.1588, 0.0754], ["Ti", "4e", 0.3413, 0.7202, 0.0824], ["O", "4e", 0.1445, 0.6757, 0.6396], ["O", "4e", 0.2505, 0.6801, 0.4267], ["O", "4e", 0.2872, 0.0066, 0.569], ["O", "4e", 0.3333, 0.2366, 0.8143]]}}, "values": {"volume_Å3_per_atom": 18.29, "density_g_per_cm3": 5.01, "formation_energy_eV_per_atom": -3.307, "band_gap_eV": 4.73, "least_direct_gap_eV": 4.83, "magnetic_order": "none"}, "measured": ["Measured at an unlisted temperature: a = 6.096 Å, b = 7.681 Å, c = 11.902 Å and β = 117.77° (Wu and Brown, Acta Crystallographica B 29, 2009, 1973; COD 2107242). The relaxed volume is 3.9% larger. In the measured cell, the relaxed fractional coordinates put every atom within 0.08 Å of its measured place."], "notes_on_the_results": {"notes": ["Relaxed Ba₂TiO₄: space group P2_1/c, 28 atoms in the primitive cell, 18.29 Å³ per atom, 5.01 g/cm³", "Neighbours: Ba1 has 8 O at 2.73 to 3.00 Å. Ba2 has 7 O at 2.57 to 3.31 Å [1 more O at 3.53 Å]. Ti has 4 O (1 at 1.80, 1 at 1.83 and 2 at 1.84 Å) [TiO₄ tetrahedron, angles 105 to 113°]. O1 and O2 have 1 Ti at 1.84 Å and 4 Ba at 2.70 to 3.11 Å. O3 has 1 Ti at 1.80 Å and 3 Ba (1 at 2.57, 1 at 2.82 and 1 at 3.00 Å). O4 has 1 Ti at 1.83 Å and 4 Ba (3 at 2.73 to 2.85 and 1 at 3.31 Å). The shortest Ba–Ti distance is 3.42 Å and Ba–Ba 3.95 Å.", "Formation energy: −3.307 eV per atom, from bcc Ba (space group Im-3m), ω-Ti (space group P6/mmm, ferrimagnetic in LAK, unlike the real metal; LAK puts this form 16 meV per atom lower than hcp Ti) and O₂ molecules.", "Magnetism: no moments survive from a start with parallel spins.", "Band gap (LAK): 4.73 eV, indirect, from the zone-boundary point k = (0.5, 0, 0) to Γ. The least direct gap is 4.83 eV, at Γ. Here k is in the reciprocal axes of the conventional cell."]}, "run_times": {"this_calculation": ["VASP, LAK single point (28 atoms, 12 k-points, spin-polarised, light settings): 16 min on 4 vCPUs (AMD EPYC).", "VASP, LAK single point (28 atoms, 40 k-points): 5.5 min on 16 vCPUs (Intel Xeon).", "The learned potential PET-OMat, finite-difference Hessian to precondition DFT's relaxation (28 atoms): 11 s on 4 vCPUs (Intel Xeon).", "VASP, LAK relaxation (28 atoms, 12 k-points, 5 steps): 19 min on 16 vCPUs (AMD EPYC).", "VASP, LAK single point with band energies (28 atoms, 24 k-points, bands at 75 k-points): 18 min on 16 vCPUs (Intel Xeon).", "Together these used 12 vCPU-hours."]}}